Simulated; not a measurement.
{"step": "MoO2Br2* → MoOBr2* + O*", "covered_by": "H*, 6 in the cell, or 5.3 a nm²", "face": "Mo(110)", "about": "Part of a network of reactions for the thermal atomic layer deposition of Mo on itself. The slab was cut from the crystal at rev-vdW-DF2's lattice (a = 3.149 Å), and is 6.7 Å thick, with its lowest 50% of atoms held. In rev-vdW-DF2's tests of this slab with Cl, CO and an adatom, a finer k-mesh than the energies' moved an energy of adsorption by up to 0.03 eV (1.5%), a wider cell (where the site was the same) by 0.02 eV (0.8%), and more held layers by 0.02 eV (0.9%), where the percentages are of those energies' mean size. ", "method": "Plane-wave PAW DFT in our DFT code. rev-vdW-DF2 made the structures and vibrations, from starts that learned potentials proposed, and r²SCAN+rVV10, optB88-vdW and RPBE are single points on those structures. optB88-vdW is close kin to rev-vdW-DF2, so their agreement shows little. RPBE has no dispersion, so it binds large fragments too weakly, to the slab and to each other. A star marks what is adsorbed. Energies are electronic, with no zero-point energy unless they say so. PET-MAD ran with D3 dispersion. The slab is Mo64, with its lowest 32 atoms held, in a cell of 1.12 nm² by 22.5 Å, with a dipole correction. Its k-mesh is 2×2 shifted for structures and 3×3 for energies, which are extrapolated from a Gaussian smearing of 0.2 eV. Each energy had a search for lower electronic states. rev-vdW-DF2's also tested for a magnet, and the other methods have spin only where it found one. In a bond or a structure the slab's atoms are marked (s) and the layer's (l), and z is from the slab's highest atom under the layer alone. Atoms count as bonded within 1.22 times the sum of their covalent radii plus 0.1 Å, and hollows of different stacking aren't told apart. Wavenumbers are with the slab held still, so by the reduced mass the stretch of a bond to one of its atoms is too low, by up to about half where that atom is much the lighter. The layer is held still too, so the stretch of a heavy atom's bond to one of its light atoms can be several times too low. The layer's copies are spectators, and whatever the equation names is added to them. Every structure has that same count, which stay whole on the slab but are arranged anew, and its energy is taken against the layer alone, as its own search arranged it, which needn't be the lowest way. What is added can squeeze the spectators into the rest of a small cell, which can cost more than on a wide face at this coverage. Only a metal atom that is added, bare or in a complex, may bond to spectators, and not if one of its ligands is their like. Any other bond to one counts as another species, and so as another step. Whether such a layer would form, or last at a process's temperature, isn't tested here. Each reactant and product is at its lowest found, in a cell of its own with the whole layer. But MoO2Br2* was sought by landing the free molecule, so a lower form may lie behind a barrier. A path may pass through such a form, and the values still count from the given one.", "the_layer_alone_in_rev-vdW-DF2": {"copies_by_their_bonds": {"H to 3 Mo": 6}}, "search": "The learned potential PET-MAD began 18 scans and 40 guesses with the bonds half made, tried tops in 64 further arrangements of the spectators, and refined the lowest. DFT tried 3 of its lowest paths, and a lower one may exist. Moves between sites, of the spectators too, are taken to be faster than the step.", "known_errors": ["Against 15 barriers of small molecules on Ru, Rh, Ir and NiAl, derived from measurements (three are those of functionals that match molecular beams, one of them RPBE), the mean absolute error was 0.41 eV (46% of the mean size) in rev-vdW-DF2, 0.50 (55%) in r²SCAN+rVV10, 0.35 (39%) in optB88-vdW and 0.16 (18%) in RPBE. On average rev-vdW-DF2 put the 7 from the gas 0.56 eV (77%) too low, the 5 splittings on the surface 0.29 eV (31%) too low and the 3 recombinations 0.28 eV (22%) too high. In rev-vdW-DF2, 29 differences between them of over 0.2 eV (0.87 on average) were 58% off, and 86% had the right sign. So rev-vdW-DF2 missed our pass mark (0.2 eV and 25%, with differences under 50% off and 85% right in sign). RPBE met it. Trends between faces are barely tested. No measured case had a halogen, a precursor or a large ligand, or was on Mo or a silicide.", "In all 26 whole reactions that were checked against tabulated enthalpies (of metal halides, carbonyls and RuO₄), all four methods put the way from the gaseous precursor to the film too far uphill, by a mean 1.6 to 1.9 eV a molecule (47% to 57% of the mean size). Their spread doesn't show this error, and how it's shared among the steps is unknown.", "That check is of clean faces. Among spectators only two values were checked, water's binding among O on Ru and CO's barrier to burning among O on Rh (with 0.44 of a layer, against the measured 0.5), and the mean absolute error was 0.18 eV (20% of the mean size) in rev-vdW-DF2, 0.33 (37%) in r²SCAN+rVV10, 0.18 (21%) in optB88-vdW and 0.27 (30%) in RPBE. These are too few for a pass.", "A lower arrangement may exist. A fragment that is no step's reactant has seldom had such a start.", "Of 161 random states and tops on covered faces, a search twice as long from another seed found one lower by over 0.1 eV for 29 (18%), by 1.12 eV at most, and only a higher one for 25. It found one for 1 of the 2 that had none.", "In 14 random cases with no spin in the narrower cells, VASP's r²SCAN+rVV10 gave the saddles' heights over their two ends within 0.008 eV of this program's on average (1.0% of their mean size), and 0.04 eV at worst."], "outcome": "The top is a saddle that was converged on DFT's forces, with a negative curvature along its mode. DFT relaxations from its two sides gave the structures before and after it. Those could stop at 0.05 eV/Å, so either may be a shelf and no true minimum.", "top_above_the_reactants_eV": {"covered": {"rev-vdW-DF2": 0.63, "r²SCAN+rVV10": 0.71, "optB88-vdW": 0.6, "RPBE": 0.56, "range": "0.15 eV, 24% of their mean size (0.11 eV without RPBE)"}, "clean": {"rev-vdW-DF2": 0.36, "r²SCAN+rVV10": 0.34, "optB88-vdW": 0.34, "RPBE": 0.33}}, "top_above_the_free_molecule_eV": {"covered": {"rev-vdW-DF2": -4.71, "r²SCAN+rVV10": -5.24, "optB88-vdW": -4.66, "RPBE": -2.6, "range": "2.64 eV, 61% of their mean size (0.58 eV without RPBE)", "signs": "agree"}, "clean": {"rev-vdW-DF2": -5.08, "r²SCAN+rVV10": -5.71, "optB88-vdW": -5.03, "RPBE": -2.97}}, "rise_of_the_top_from_the_clean_face_eV": {"rev-vdW-DF2": 0.37, "r²SCAN+rVV10": 0.47, "optB88-vdW": 0.36, "RPBE": 0.37, "range": "0.11 eV, 28% of their mean size (0.11 eV without RPBE)", "signs": "agree"}, "entrance": "PET-MAD pressed the molecule through the layer onto the slab and lifted it off in several ways, and DFT relaxed only the highest point of the lowest one or two, with the height of its centre held and springs that keep its bonds from stretching far, which can raise it. A point whose layer then moved by over 0.8 Å is passed over, so the easiest way in may be lower. It lay 3.1 Å from the slab, and at -0.79 eV against the free molecule in rev-vdW-DF2. So no clear barrier over the gas was seen, but the potential may hide one further in. In rev-vdW-DF2 it takes 1.0 eV/Å to hold it there, so it's on a steep slope, and the top lies elsewhere.", "rates": {"about": "By transition-state theory, at kT/h over the highest in free energy of the top and the two sides, with no tunnelling, diffusion or count of equivalent paths. Where two fragments meet, a constant is per site, and is to be multiplied by both coverages. The adsorbate's atoms vibrate harmonically on a rigid slab, with imaginary modes and those under 50 cm⁻¹ raised to that, which understates the entropy of what is loosely bound. They leave out the layer's own vibrations and the entropy of its arrangements. The products apart have no energy here, so no rise to them is counted.", "°C": [200, 300, 400], "forward": {"rev-vdW-DF2_zero_point_change_to_the_top_eV": -0.02, "rev-vdW-DF2_prefactor_over_the_top_at_300_°C_per_s": "5.3e+12", "log10_rate_constant_per_s": {"rev-vdW-DF2": [6.2, 7.4, 8.2], "r²SCAN+rVV10": [5.4, 6.7, 7.6], "optB88-vdW": [6.5, 7.7, 8.4], "RPBE": [6.9, 8.0, 8.7], "range": [1.5, 1.3, 1.1], "range_without_RPBE": [1.1, 1.0, 0.8]}}, "from_the_gas": {"about": "Of an ideal gas that is trapped at every collision, and then either leaves or takes this step, on 15 sites a nm². It assumes a free way to where the path begins, which may be a ready hole in the layer, so the real chance may be orders of magnitude lower.", "collisions_per_site_and_s_at_10_Pa": [4800.0, 4300.0, 4000.0], "log10_chance_per_collision_if_the_way_in_is_free": {"rev-vdW-DF2": [0.0, 0.0, 0.0], "r²SCAN+rVV10": [0.0, 0.0, 0.0], "optB88-vdW": [0.0, 0.0, 0.0], "RPBE": [0.0, 0.0, 0.0], "range": [0.0, 0.0, 0.0], "range_without_RPBE": [0.0, 0.0, 0.0]}}}, "in_rev-vdW-DF2": {"apart": {"MoO2Br2*": "Mo to 4 Mo; Br to 2 Mo; Br to 3 Mo; O to 2 Mo; O to 3 Mo"}, "along_the_path": {"before": {"eV_against_the_top_on_the_structures_mesh": -0.13, "parting_Mo1–O5_Å": 1.94, "bonded": "Mo to 4 Mo; Br to 3 Mo (×2); O to 1 Mo; O to 2 Mo"}, "top": {"eV_against_the_top_on_the_structures_mesh": 0.0, "parting_Mo1–O5_Å": 2.32, "bonded": "Mo to 3 Mo; Br to 3 Mo; Br to 2 Mo; O to 1 Mo; O to 3 Mo"}, "after": {"eV_against_the_top_on_the_structures_mesh": -0.22, "parting_Mo1–O5_Å": 3.19, "bonded": "Mo to 4 Mo; Br to 3 Mo; Br to 2 Mo; O to 1 Mo; O to 3 Mo"}}, "at_the_top": {"bonds_to_the_slab_Å": {"Mo1–Mo(s)": [2.47, 2.51, 2.9], "Br2–Mo(s)": [2.67, 2.73, 2.82], "Br3–Mo(s)": [2.68, 2.9], "O4–Mo(s)": [1.94], "O5–Mo(s)": [2.04, 2.12, 2.35]}, "own_bonds_Å": {"Mo1–Br2": 2.94, "Mo1–Br3": 2.78, "Mo1–O4": 1.9, "Mo1–O5": 2.32}, "bader_charge_e": -2.12, "bader_charges_e": {"Mo1": 0.94, "Br2": -0.47, "Br3": -0.52, "O4": -0.97, "O5": -1.09}, "work_function_eV": {"the_layer_alone": 4.86, "with_it": 4.61}, "wavenumbers_cm-1": "62i 58 73 99 103 114 133 145 163 212 229 290 430 495 585", "to_the_nearest_spectators_Å": ["Br2–H(l) 2.98", "Br3–H(l) 3.22", "Br3–H(l) 3.42"], "structure_Å": "Mo1 0.00 0.00 1.92; Br2 -0.59 2.87 2.17; Br3 -2.73 -0.14 2.44; O4 1.70 0.83 2.05; O5 1.16 -1.94 1.38; Mo(s) -0.08 -1.36 -0.14; Mo(s) -0.87 1.30 -0.05; Mo(s) 1.97 1.22 0.17; Mo(s) -1.84 3.89 0.04; Mo(s) 0.98 3.75 0.00; Mo(s) -2.67 -1.34 0.05; Mo(s) -3.60 1.21 0.03; Mo(s) 0.91 -3.87 0.07; Mo(s) 2.71 -1.37 0.04; H(l) -1.39 5.55 1.13; H(l) -3.08 -3.03 1.06; H(l) -4.89 2.14 1.10"}}, "doubts": ["Some of these results are doubtful; see the notes after them."], "notes_on_the_results": {"doubts": ["On PET-MAD 15 of 56 starts of MoO2Br2* broke up, so it may split where it reaches the slab, as most of those starts put it in a ready hole in the layer. Its state is only the lowest that stayed whole.", "On PET-MAD 97 of 112 starts of MoO2Br2* on the clean face broke up, so it may split as it lands. Its state is only the lowest that stayed whole."]}, "run_times": ["a search for a fragment's layers with the learned potential PET-MAD (90 atoms): 822 s on 16 vCPUs (AMD EPYC).", "anneals by molecular dynamics, and relaxations with a learned potential, and not DFT (70 atoms): 67 s on one shared H100.", "relaxations with a learned potential, and not DFT (70 atoms): 1 s on one shared H100.", "rev-vdW-DF2 relaxation of a slab in our DFT code, 5 runs (70 atoms): 33 to 109 s each on 16 vCPUs (AMD EPYC).", "rev-vdW-DF2 single point on a slab in our DFT code, with a search for lower electronic states, 3 runs (70 to 75 atoms): 25 to 642 s each on 16 vCPUs (AMD EPYC, Intel Xeon).", "a search for a fragment's poses with the learned potential PET-MAD (69 atoms): 492 s on 16 vCPUs (AMD EPYC).", "a search for a step's saddles with the learned potential PET-MAD, 2 runs (69 to 75 atoms): 865 to 1,092 s each on 16 vCPUs (AMD EPYC).", "a search for a fragment's poses among spectators with the learned potential PET-MAD (75 atoms): 650 s on 16 vCPUs (AMD EPYC).", "rev-vdW-DF2 search for a saddle and its ends in our DFT code, with the learned potential PET-MAD choosing the steps (75 atoms): 2,553 s on 16 vCPUs (Intel Xeon).", "r²SCAN+rVV10 single point on a slab in our DFT code, with a search for lower electronic states, 2 runs (70 to 75 atoms): 101 to 170 s each on 16 vCPUs (AMD EPYC).", "optB88-vdW single point on a slab in our DFT code, with a search for lower electronic states, 2 runs (70 to 75 atoms): 54 to 68 s each on 16 vCPUs (AMD EPYC).", "RPBE single point on a slab in our DFT code, with a search for lower electronic states, 2 runs (70 to 75 atoms): 43 to 143 s each on 16 vCPUs (AMD EPYC, Intel Xeon).", "rev-vdW-DF2 force constants of an adsorbate by finite differences in our DFT code (75 atoms): 403 s on 16 vCPUs (AMD EPYC)."]}